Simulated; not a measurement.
{"step": "AlH(CH3)Br* → AlHBr* + CH3*", "face": "γ-TiAl(110)", "about": "Part of a network of reactions for the thermal atomic layer deposition of TiAl on itself. The slab was cut from the crystal at rev-vdW-DF2's lattice (a = 2.808, c = 4.064 Å), and is 8.4 Å thick, with its lowest 57% of atoms held and Al outermost. Its indices are those of the usual four-atom cell, whose a is √2 times that one. In rev-vdW-DF2 it had the lowest surface energy, by only 1 to 3%, of 8 endings of 5 low-index faces that aren't polar, each in its smallest cell, at chemical potentials midway between those of the film's equilibria with its two neighbouring solids. In rev-vdW-DF2's tests of this slab with Cl, CO and an adatom, a finer k-mesh than the energies' moved an energy of adsorption by up to 0.02 eV (1.3%), a wider cell (where the site was the same) by 0.02 eV (1.4%), and more held layers by 0.09 eV (6.0%), where the percentages are of those energies' mean size. The film is taken to be this form of the crystal, though it may grow in another, or be amorphous. The clean slab has no moment in rev-vdW-DF2, but r²SCAN+rVV10 has a magnetic state that is 5 meV an atom lower, which isn't used.", "method": "Plane-wave PAW DFT in our DFT code. rev-vdW-DF2 made the structures and vibrations, from starts that learned potentials proposed, and r²SCAN+rVV10, optB88-vdW and RPBE are single points on those structures. optB88-vdW is close kin to rev-vdW-DF2, so their agreement shows little, and RPBE has no dispersion, so it binds large fragments too weakly. A star marks what is adsorbed. Each fragment is alone in its cell on a clean face, where a film that grows is crowded and rough. Energies are electronic, with no zero-point energy unless they say so. The slab is Al48Ti36, with its lowest 48 atoms held, in a cell of 1.37 nm² by 25 Å, with a dipole correction. Its k-mesh is 2×2 shifted for structures and 3×3 for energies, which are extrapolated from a Gaussian smearing of 0.2 eV. Each energy had a search for lower electronic states. rev-vdW-DF2's also tested for a magnet, and the other methods have spin only where it found one. Wavenumbers are with the slab held still, so by the reduced mass the stretch of a bond to one of its atoms is too low, by up to about half where that atom is much the lighter. Reactants and products are each at their lowest found, and apart, from runs that aren't among those timed here. Free molecules and solids were relaxed in rev-vdW-DF2 too, in cells and meshes of their own, and each method has one cutoff for them and the slab. Atoms count as bonded within 1.22 times the sum of their covalent radii plus 0.1 Å, and hollows of different stacking aren't told apart.", "search": "The learned potential PET-MAD began 18 scans and 40 guesses with the bonds half made, and refined the lowest, which it also tried at 24 other places. Another learned potential climbed from 32 copies of the lowest tops. DFT tried 3 of the lowest paths, and a lower one may exist. Moves between sites and conformers are taken to be faster than the step. One calculator jumped between all these structures, which is the likely cause of any warning on its trajectory's energy.", "known_errors": ["Against 15 barriers of small molecules on Ru, Rh, Ir and NiAl, derived from measurements (three are those of functionals that match molecular beams, one of them RPBE), the mean absolute error was 0.41 eV (46% of the mean size) in rev-vdW-DF2, 0.50 (55%) in r²SCAN+rVV10, 0.35 (39%) in optB88-vdW and 0.16 (18%) in RPBE. On average rev-vdW-DF2 put the 7 from the gas 0.56 eV (77%) too low, the 5 splittings on the surface 0.29 eV (31%) too low and the 3 recombinations 0.28 eV (22%) too high. In rev-vdW-DF2, 29 differences between them of over 0.2 eV (0.87 on average) were 58% off, and 86% had the right sign. So rev-vdW-DF2 missed our pass mark (0.2 eV and 25%, with differences under 50% off and 85% right in sign). RPBE met it. Trends between faces are barely tested. No measured case had a halogen, a precursor or a large ligand, or was on Mo or a silicide.", "In all 26 whole reactions that were checked against tabulated enthalpies (of metal halides, carbonyls and RuO₄), all four methods put the way from the gaseous precursor to the film too far uphill, by a mean 1.6 to 1.9 eV a molecule (47% to 57% of the mean size). Their spread doesn't show this error, and how it's shared among the steps is unknown.", "A random 162 steps were searched again on PET-MAD alone, about three times as hard and from another seed. In rev-vdW-DF2 its top was over 0.1 eV lower (about 14% of a typical barrier) in 24, and that much higher in 11. Only 10 of the lower ones were converged saddles that lead to the products, and those were at most 0.5 eV lower.", "As a test of the program alone, VASP made r²SCAN+rVV10 single points on the same structures for 1099 steps of smaller fragments without spin. Its barriers differed from our DFT code's by a mean 0.004 eV (0.6% of their mean size), and by at most 0.03."], "outcome": "The top is a saddle that was converged on DFT's forces, with a negative curvature along its mode. DFT relaxations from its two sides gave the structures before and after it. Those could stop at 0.05 eV/Å, so either may be a shelf and no true minimum.", "top_above_the_reactants_eV": {"rev-vdW-DF2": 0.41, "r²SCAN+rVV10": 0.41, "optB88-vdW": 0.41, "RPBE": 0.42, "range": "0.01 eV, 2% of their mean size (0.00 eV without RPBE)"}, "top_above_the_free_molecule_eV": {"rev-vdW-DF2": -1.42, "r²SCAN+rVV10": -1.63, "optB88-vdW": -1.4, "RPBE": -0.79, "range": "0.84 eV, 64% of their mean size (0.23 eV without RPBE)", "signs": "agree"}, "reaction_energy_eV": {"rev-vdW-DF2": 0.39, "r²SCAN+rVV10": 0.44, "optB88-vdW": 0.38, "RPBE": 0.29, "range": "0.15 eV, 40% of their mean size (0.06 eV without RPBE)", "signs": "agree"}, "rates": {"about": "By transition-state theory, at kT/h over the highest in free energy of the top and the two sides, with no tunnelling, diffusion or count of equivalent paths. Where two fragments meet, a constant is per site, and is to be multiplied by both coverages. The adsorbate's atoms vibrate harmonically on a rigid slab, with imaginary modes and those under 50 cm⁻¹ raised to that, which understates the entropy of what is loosely bound.", "°C": [200, 300, 400], "forward": {"rev-vdW-DF2_zero_point_change_to_the_top_eV": -0.01, "rev-vdW-DF2_prefactor_over_the_top_at_300_°C_per_s": "2.1e+12", "log10_rate_constant_per_s": {"rev-vdW-DF2": [8.1, 8.8, 9.4], "r²SCAN+rVV10": [8.0, 8.8, 9.3], "optB88-vdW": [8.0, 8.8, 9.3], "RPBE": [7.9, 8.7, 9.2], "range": [0.2, 0.1, 0.2], "range_without_RPBE": [0.1, 0.0, 0.1]}}, "backward": {"rev-vdW-DF2_zero_point_change_to_the_top_eV": 0.0, "rev-vdW-DF2_prefactor_over_the_top_at_300_°C_per_s": "6.2e+11", "log10_rate_constant_per_s": {"rev-vdW-DF2": [11.6, 11.6, 11.6], "r²SCAN+rVV10": [12.0, 12.0, 11.9], "optB88-vdW": [11.4, 11.4, 11.5], "RPBE": [10.4, 10.6, 10.8], "range": [1.6, 1.4, 1.1], "range_without_RPBE": [0.6, 0.6, 0.4]}}, "from_the_gas": {"about": "Of an ideal gas that is trapped at every collision, and then either leaves or takes this step, on 15 sites a nm².", "collisions_per_site_and_s_at_10_Pa": [7300.0, 6600.0, 6100.0], "log10_chance_per_collision": {"rev-vdW-DF2": [0.0, 0.0, 0.0], "r²SCAN+rVV10": [0.0, 0.0, 0.0], "optB88-vdW": [0.0, 0.0, 0.0], "RPBE": [0.0, 0.0, -0.2], "range": [0.0, 0.0, 0.2], "range_without_RPBE": [0.0, 0.0, 0.0]}}}, "in_rev-vdW-DF2": {"apart": {"AlH(CH3)Br*": "Al to 4 Al and 1 Ti; Br to 1 Al; H to 1 Al", "AlHBr*": "Al to 4 Al and 1 Ti; H to 1 Al", "CH3*": "C to 1 Al"}, "along_the_path": {"before": {"eV_against_the_top_on_the_structures_mesh": -0.4, "parting_Al1–C3_Å": 1.98, "bonded": "Al to 4 Al and 1 Ti; Br to 1 Al; H to 1 Al"}, "top": {"eV_against_the_top_on_the_structures_mesh": 0.0, "parting_Al1–C3_Å": 2.71, "bonded": "Al to 4 Al and 1 Ti; C to 1 Al; H to 1 Al"}, "after": {"eV_against_the_top_on_the_structures_mesh": -0.01, "parting_Al1–C3_Å": 3.11, "bonded": "Al to 4 Al and 1 Ti; C to 1 Al; H to 1 Al"}}, "at_the_top": {"bonds_to_the_slab_Å": {"Al1–Al(s)": [2.58, 2.73, 2.9, 3.1], "Al1–Ti(s)": [2.62], "C3–Al(s)": [2.06], "H7–Al(s)": [1.75]}, "own_bonds_Å": {"Al1–Br2": 2.32, "C3–H4": 1.1, "C3–H5": 1.1, "C3–H6": 1.11, "Al1–H7": 1.78}, "bader_charge_e": -1.45, "bader_charges_e": {"Al1": 0.93, "Br2": -0.76, "C3": -0.76, "H4": 0.0, "H5": 0.0, "H6": 0.01, "H7": -0.86}, "work_function_eV": {"clean": 4.29, "with_it": 4.64}, "d_band_centre_of_the_bonded_atoms_when_clean_eV": 1.13, "largest_move_of_a_slab_atom_Å": 0.31, "wavenumbers_cm-1": "64i 27 46 111 119 132 166 212 413 422 553 621 632 1099 1165 1281 1385 1401 2903 2967 3000", "structure_Å": "Al1 0.00 0.00 1.31; Br2 -1.32 0.00 3.21; C3 1.77 1.77 2.34; H4 1.78 0.88 2.98; H5 0.98 2.45 2.69; H6 2.74 2.28 2.54; H7 1.34 -1.08 1.77; Ti(s) -0.21 0.24 -1.29; Al(s) 1.90 1.67 0.29; Al(s) -2.28 1.65 0.00; Al(s) -2.32 -1.15 0.01; Al(s) 1.94 -1.24 0.12"}}, "notes": ["No barrier was sought between the gas and its adsorbed state."], "run_times": ["a search for a fragment's poses with the learned potential PET-MAD (91 atoms): 540 s on 16 vCPUs (Intel Xeon).", "a search for a step's saddles with the learned potential PET-MAD (91 atoms): 1,220 s on 16 vCPUs (Intel Xeon).", "rev-vdW-DF2 search for a saddle and its ends in our DFT code, with the learned potential PET-MAD choosing the steps, 2 runs (91 atoms): 607 to 669 s each on 16 vCPUs (Intel Xeon).", "rev-vdW-DF2 relaxation of a slab in our DFT code (84 atoms): 24 s on 16 vCPUs (AMD EPYC).", "rev-vdW-DF2 single point on a slab in our DFT code, with a search for lower electronic states, 3 runs (84 to 91 atoms): 22 to 318 s each on 16 vCPUs (AMD EPYC).", "r²SCAN+rVV10 single point on a slab in our DFT code, with a search for lower electronic states, 2 runs (84 to 91 atoms): 85 to 363 s each on 16 vCPUs (AMD EPYC, Intel Xeon).", "optB88-vdW single point on a slab in our DFT code, with a search for lower electronic states, 2 runs (84 to 91 atoms): 35 to 103 s each on 16 vCPUs (AMD EPYC, Intel Xeon).", "RPBE single point on a slab in our DFT code, with a search for lower electronic states, 2 runs (84 to 91 atoms): 26 to 118 s each on 16 vCPUs (AMD EPYC, Intel Xeon).", "searches for saddles and their ends with a learned potential, and not DFT (91 atoms): 70 s on one shared H100.", "rev-vdW-DF2 force constants of an adsorbate by finite differences in our DFT code, 2 runs (91 atoms): 297 to 435 s each on 16 vCPUs (AMD EPYC, Intel Xeon)."]}